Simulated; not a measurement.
{"formula": "Ta4GeC2Sb", "space_group": "P-6m2", "property": "optical response and colour of a metal", "method": {"name": "r²SCAN", "program": "dft", "known_error": "In our tests on 21 metals, its reflectance near 633 nm missed the measured one by 4 percentage points in the median, but by 19 to 28 in copper, TiN and AuAl₂, and in an earlier test by 38 in VN."}, "notes": ["The spectrum is that of independent particles, without local fields or spin–orbit coupling. The free electrons' damping isn't calculated, but taken as 0.1 eV. The transitions between bands are smeared by 0.1 eV, and their lifetimes, which would smooth peaks and dips, are left out.", "A reflectance is a flat surface's at normal incidence, and the colour is that of its mirror reflection in daylight. They and ε are means over polarisations. The film is free-standing and has that mean ε, and the sunlight is AM1.5G. The sphere is far smaller than the wavelength, and a value for a range is a mean over photon energy. The dip is the lowest clear local minimum from 390 to 750 nm, and its place is only rough.", "The lowest plasmon is taken as the first energy at which ε₁ rises through zero with an ε₂ under 2, or under 5 if that zero is sharp. The strongest peak of energy loss can lie far higher. Over 8 eV ε₁ often grazes zero, so the plasmon can be many eV wide, and another zero could have counted. Its energy hasn't been tested against measurement."], "structure": {"cell": {"a": 3.32, "c": 12.532}, "sites": [["Ta", "2g", 0, 0, 0.3284], ["Ta", "2h", "1/3", "2/3", 0.1512], ["Ge", "1a", 0, 0, 0], ["C", "2i", "2/3", "1/3", 0.2416], ["Sb", "1d", "1/3", "2/3", 0.5]], "relaxed_in": "r²SCAN", "starting_structure": "a calculated one from the Open Quantum Materials Database"}, "values": {"unscreened_plasma_energy_of_free_electrons_eV": 4.63, "least_unscreened_plasma_energy_over_polarisations_eV": 4.3, "polarisation_of_plasmon_and_onset": "along c", "lowest_plasmon_eV": 21.12, "interband_onset_eV": null, "reflectance_percent": {"450 nm": 50, "550 nm": 53, "633 nm": 57, "650 nm": 58}, "permittivity_at_633_nm": {"ε1": -2.2, "ε2": 22}, "dip_in_reflectance": {"wavelength_nm": 490, "reflectance_percent": 46}, "interband_ε2": {"0.5 eV": 34, "0.75 eV": 32, "1 eV": 34, "1.25 eV": 28, "1.5 eV": 32, "2 eV": 21, "3 eV": 17, "5 eV": 12}, "plasmonic_quality_−ε1/ε2_at_633_nm": 0.1, "colour_CIELAB": {"L*": 77, "a*": 3, "b*": 3, "C*": 4}, "sunlight_absorbed_by_an_opaque_piece_percent": 43, "daylight_through_a_10_nm_film_percent": 24, "width_of_hyperbolic_range_eV": 0.0, "absorption_of_a_small_sphere_in_water_um2_per_um3": {"400 to 700 nm": 13, "700 to 1350 nm": 4.3}, "mean_interband_ε2_from_800_to_2500_nm": 31}, "ground_state": {"method": "r²SCAN", "program": "dft", "energy_above_hull_meV_per_atom": 104, "magnetic_order": "none"}, "notes_on_the_results": {"notes": ["The free electrons' plasma energy is 4.63 eV (4.3 across c and 5.2 along c). The plasmon is given for light polarised along c, where the crystal conducts best. That polarisation's ε₁ first rises through zero at 1.00 eV, but with an ε₂ of 30 that is too damped to count as a plasmon. The lowest zero that is sharp, or has little loss, is the plasmon at 21.12 eV.", "Up to 8 eV, the mean ε₂ of the transitions between bands has a local peak of 37 at 1.6 eV. For light polarised along c, the ε₂ of the transitions between bands is already over 1 at 0.3 eV, the lowest energy that is looked at, so no onset is given. A clear window, in which it stays under 1 just above the plasmon, is looked for only where the plasmon lies under 5 eV.", "At 633 nm, by axis, ε is 0.77 + 20i across c and −8.2 + 27i along c. Depending on the polarisation, it reflects 53% across c and 64% along c, a contrast of 12 points by the unrounded values.", "Between 0.5 and 5 eV, a small sphere of it in water absorbs with its most prominent peak at 2.44 eV, where its cross-section for each volume is 15 μm² per μm³ and ε is −3.0 + 18i for the polarisation that absorbs most. By 5 eV that cross-section has risen further, to 42. The sphere's plasmon needs ε₁ near −3.5 and a small ε₂.", "From 4.12 eV to 5.31 eV, ε₁ is negative for one polarisation and positive for another, and that is the widest of several such stretches. But to count as hyperbolic it has to be larger in size than ε₂ in both, and no such range is 0.05 eV wide. Within that stretch it comes nearest at 4.36 eV, where ε is −1.7 + 14i across c and 3.3 + 10i along c."]}, "run_times": {"this_property": ["r²SCAN single point with independent-particle optics (8 atoms, 676 k-points, 103 bands, k·p interpolation between the k-points): 96 s on 4 vCPUs (Intel Xeon)."]}}